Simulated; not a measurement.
{"formula": "LaPd3Ge2", "space_group": "P6_3/mmc", "property": "orbital make-up of the electronic states", "method": {"name": "r²SCAN, with Löwdin's projections of the states", "program": "our DFT code", "known_error": "In our tests on 61 crystals, our DFT code and VASP agreed within 0.05 eV on a centre and 1 point on a share nine times in ten, but another choice of orbitals often changes a share by 10 to 60% of itself, and typically moves a centre by 0.1 eV, or by 0.3 for an early metal's d and 0.7 for a metal's p."}, "notes": ["Our DFT code projects the states on free atoms' orbitals, made orthogonal by Löwdin's method, and our own script averages over energy, so counts and shares are approximate.", "A shell's centre is the mean energy of the middle 80% of its filled states, over all its element's atoms, and its marks are the means around their 10% and 90% points. Its count includes its share of the bonds, so a formally empty shell has one too.", "Energies are from the Fermi level, and states are counted down to −12 eV, or −17 for La 5d, Ge 4s and Ge 4p. A shell may have gaps between its marks, so its centre is a mean and needn't be a level. Weight in a distant band can pull a mark far out, and the centre too.", "Densities of states are of both spins, and are converged to about 5%, except beside narrow peaks and in dips. Those at the Fermi level are averaged over about 0.1 eV, so beside a steep edge they take in its tail.", "The rest of the states lies in shells that aren't named, such as most elements' outer s, or in no orbital, as between the atoms. Most metals' empty p shells aren't projected on, so their neighbours' counts and shares take in part of that weight.", "The d shell of La is wide enough to take in part of the neighbours' states, so its weight in the filled states and at the Fermi level can be too high.", "The f shell of La is empty in the free atom, so its count is mixed in from other states, and its weight in the filled states and at the Fermi level depends much on the projection."], "caution": "The crystal's structure or ground state is in some doubt; see the notes after the results.", "structure": {"cell": {"a": 4.342, "c": 13.773}, "sites": [["La", "2b", 0, 0, 0.25], ["Pd", "2a", 0, 0, 0], ["Pd", "4f", "1/3", "2/3", 0.084], ["Ge", "4f", "1/3", "2/3", 0.6053]], "relaxed_in": "r²SCAN", "starting_structure": "a calculated one from the Alexandria database"}, "values": {"filled_shells": {"La 5d": {"electrons_per_atom": 2.1, "centre_eV": -2.4, "lower_mark_eV": -7.2, "upper_mark_eV": -0.3}, "La 4f": {"electrons_per_atom": 0.2, "centre_eV": -1.88, "lower_mark_eV": -5.0, "upper_mark_eV": -0.2}, "Pd 4d": {"electrons_per_atom": 9.2, "centre_eV": -3.36, "lower_mark_eV": -5.1, "upper_mark_eV": -1.7}, "Ge 4s": {"electrons_per_atom": 1.4, "centre_eV": -8.88, "lower_mark_eV": -10.1, "upper_mark_eV": -3.1}, "Ge 4p": {"electrons_per_atom": 2.8, "centre_eV": -3.2, "lower_mark_eV": -5.5, "upper_mark_eV": -0.6}}, "states_at_the_fermi_level_per_eV_per_atom": 0.43, "mean_states_per_eV_per_atom_in_ranges_from_the_fermi_level": {"−1.5 to 0 eV": 0.53, "−0.3 to 0 eV": 0.43, "0 to 0.3 eV": 0.44, "0 to 1.5 eV": 0.45}, "shares_at_the_fermi_level_percent": {"Ge 4p": 31, "Pd 4d": 31, "La 5d": 24, "Ge 4s": 3, "La 4f": 3, "the rest": 8}, "states_at_the_fermi_level_per_eV_per_atom_of_its_element": {"La 5d": 0.63, "La 4f": 0.075, "Pd 4d": 0.26, "Ge 4s": 0.04, "Ge 4p": 0.4}}, "ground_state": {"method": "r²SCAN", "program": "our DFT code", "energy_above_hull_meV_per_atom": 60, "magnetic_order": "none"}, "notes_on_the_results": {"notes": ["Within 1.5 eV of the Fermi level the density of states, per eV and atom and averaged over about 0.1 eV, is highest (0.67) at −0.90 eV. Within 1.5 eV of the Fermi level it is lowest (0.39) at +0.35 eV.", "The remaining notes are on the crystal's structure and ground state.", "The crystal lies 60 meV per atom above another structure of this formula, one from Alexandria in space group C2/m."]}, "run_times": {"this_property": ["Our DFT code, r²SCAN single point with density of states (12 atoms, 300 k-points, 1,620-point k-mesh for the density of states): 28 s on 16 vCPUs (Intel Xeon)."]}}